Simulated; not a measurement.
{"formula": "Sr5Zn4", "space_group": "C2/m", "property": "electric field gradients and quadrupole couplings", "method": {"name": "r²SCAN", "program": "dft", "known_error": "In our tests on 74 crystals, 83 quadrupole couplings of various elements lay typically 10% from the measured ones, and within 25% four times in five, though small ones can be far off."}, "notes": ["The gradients are for atoms at rest. Vzz is the tensor's principal value of largest size. A coupling is the size of eQVzz/h, for the isotope's tabulated quadrupole moment Q (Stone, IAEA, INDC(NDS)-0833, 2021). A site's number counts its element's sites in the structure's order."], "caution": "Some of these results are doubtful; see the notes after them.", "values": {"sites": {"Sr1": {"Vzz_1e21_V_per_m2": 7.45, "asymmetry": 0.17, "isotope": "87Sr", "quadrupole_coupling_size_MHz": 54.9, "highest_NQR_line_MHz": 9.13}, "Sr2": {"Vzz_1e21_V_per_m2": 1.79, "asymmetry": 0.45, "isotope": "87Sr", "quadrupole_coupling_size_MHz": 13.2, "highest_NQR_line_MHz": 2.17}, "Sr3": {"Vzz_1e21_V_per_m2": 2.61, "asymmetry": 0.15, "isotope": "87Sr", "quadrupole_coupling_size_MHz": 19.2, "highest_NQR_line_MHz": 3.2}, "Zn1": {"Vzz_1e21_V_per_m2": 3.74, "asymmetry": 0.86, "Vzz_axis": "along b", "isotope": "67Zn", "quadrupole_coupling_size_MHz": 11.0, "highest_NQR_line_MHz": 2.99}, "Zn2": {"Vzz_1e21_V_per_m2": -2.91, "asymmetry": 0.46, "Vzz_axis": "towards a neighbouring Zn", "isotope": "67Zn", "quadrupole_coupling_size_MHz": 8.59, "highest_NQR_line_MHz": 2.48}}}, "structure": {"cell": {"a": 12.129, "b": 4.567, "c": 11.654, "beta": 106.79}, "sites": [["Sr", "2a", 0, 0, 0], ["Sr", "4i", 0.1162, 0, 0.3989], ["Sr", "4i", 0.2273, 0, 0.8109], ["Zn", "4i", 0.4156, 0, 0.398], ["Zn", "4i", 0.4751, 0, 0.2005]], "relaxed_in": "r²SCAN", "starting_structure": "a calculated one from the Alexandria database"}, "ground_state": {"method": "r²SCAN", "program": "dft", "energy_above_hull_meV_per_atom": 29, "magnetic_order": "none"}, "notes_on_the_results": {"notes": ["At Sr1, Sr2 and Sr3, a coarser mesh of k-points may change the gradient by up to a quarter, or by 0.04 × 10²¹ V/m² where it is small.", "Where the asymmetry is near 1, Vzz's sign and axis say little."]}, "run_times": {"this_property": ["r²SCAN single point with electric field gradients, 2 runs (9 atoms): 22 s (675 k-points) and 26 s (1,296 k-points) on 16 vCPUs (AMD EPYC)."]}}